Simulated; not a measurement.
{"formula": "ScRh2Sn", "space_group": "P4/mmm", "property": "orbital make-up of the electronic states", "method": {"name": "r²SCAN, with Löwdin's projections of the states", "program": "our DFT code", "known_error": "In our tests on 61 crystals, our DFT code and VASP agreed within 0.05 eV on a centre and 1 point on a share nine times in ten, but another choice of orbitals often changes a share by 10 to 60% of itself, and typically moves a centre by 0.1 eV, or by 0.3 for an early metal's d and 0.7 for a metal's p."}, "notes": ["Our DFT code projects the states on free atoms' orbitals, made orthogonal by Löwdin's method, and our own script averages over energy, so counts and shares are approximate.", "A shell's centre is the mean energy of the middle 80% of its filled states, over all its element's atoms, and its marks are the means around their 10% and 90% points. Its count includes its share of the bonds, so a formally empty shell has one too.", "Energies are from the Fermi level, and states are counted down to −12 eV, or −17 for Sc 3d, Sn 5s and Sn 5p. A shell may have gaps between its marks, so its centre is a mean and needn't be a level. Weight in a distant band can pull a mark far out, and the centre too.", "Densities of states are of both spins, and are converged to about 5%, except beside narrow peaks and in dips. Those at the Fermi level are averaged over about 0.1 eV, so beside a steep edge they take in its tail.", "The rest of the states lies in shells that aren't named, such as most elements' outer s, or in no orbital, as between the atoms. Most metals' empty p shells aren't projected on, so their neighbours' counts and shares take in part of that weight.", "The d shell of Sc is wide enough to take in part of the neighbours' states, so its weight in the filled states and at the Fermi level can be too high.", "These states are calculated without spin–orbit coupling, which would split Sn 5p."], "caution": "The crystal's structure or ground state is in some doubt; see the notes after the results.", "structure": {"cell": {"a": 4.324, "c": 3.526}, "sites": [["Sc", "1a", 0, 0, 0], ["Rh", "2e", 0, 0.5, 0.5], ["Sn", "1c", 0.5, 0.5, 0]], "relaxed_in": "r²SCAN", "starting_structure": "a calculated one from the Open Quantum Materials Database"}, "values": {"filled_shells": {"Sc 3d": {"electrons_per_atom": 1.8, "centre_eV": -3.21, "lower_mark_eV": -5.8, "upper_mark_eV": -1.0}, "Rh 4d": {"electrons_per_atom": 8.5, "centre_eV": -3.08, "lower_mark_eV": -4.7, "upper_mark_eV": -1.7}, "Sn 5s": {"electrons_per_atom": 1.3, "centre_eV": -8.87, "lower_mark_eV": -10.1, "upper_mark_eV": -3.8}, "Sn 5p": {"electrons_per_atom": 2.7, "centre_eV": -4.31, "lower_mark_eV": -6.1, "upper_mark_eV": -1.6}}, "states_at_the_fermi_level_per_eV_per_atom": 0.43, "mean_states_per_eV_per_atom_in_ranges_from_the_fermi_level": {"−1.5 to 0 eV": 0.32, "−0.3 to 0 eV": 0.39, "0 to 0.3 eV": 0.74, "0 to 1.5 eV": 0.7}, "shares_at_the_fermi_level_percent": {"Rh 4d": 41, "Sc 3d": 19, "Sn 5p": 13, "Sn 5s": 5, "the rest": 21}, "states_at_the_fermi_level_per_eV_per_atom_of_its_element": {"Sc 3d": 0.33, "Rh 4d": 0.36, "Sn 5s": 0.095, "Sn 5p": 0.23}}, "ground_state": {"method": "r²SCAN", "program": "our DFT code", "energy_above_hull_meV_per_atom": 63, "magnetic_order": "none"}, "notes_on_the_results": {"notes": ["Within 1.5 eV of the Fermi level the density of states, per eV and atom and averaged over about 0.1 eV, is highest (1.32) at the upper end of that range. Within 1.5 eV of the Fermi level it is lowest (0.18) at −0.85 eV.", "The remaining notes are on the crystal's structure and ground state.", "The crystal lies 63 meV per atom above another structure of this formula, one from OQMD in space group I4/mmm."]}, "run_times": {"this_property": ["Our DFT code, r²SCAN single point with density of states (4 atoms, 640 k-points, 4,275-point k-mesh for the density of states): 29 s on 4 vCPUs (Intel Xeon)."]}}